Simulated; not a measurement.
{"formula": "K3Mo2Br9", "space_group": "P6_3/m", "property": "magnetic ground state among collinear orders", "method": {"name": "r²SCAN+U+rVV10 (U = 2.7 eV on Mo)", "program": "dft", "known_error": "On oxides and halides with a U in our tests, it told rightly whether a magnet has a net moment or is an antiferromagnet in 158 of 184, missed measured ordered moments by 0.3 μB on average, and gave an order to 10 of 11 that really have none. Its competing phases and elements may have used any of our builds. Put on one zero, their energies agreed within 0.13 meV per atom in nine of ten, but about one magnetic run in fifty ended in another state."}, "notes": ["The moments are spins alone, and a site's is that within a sphere whose radius is about 0.4 of its atom's shortest bond. That holds only a third to three quarters of a 4d or 5d ion's spin."], "caution": "Some of these results are doubtful; see the notes after them.", "values": {"magnetic_order": "antiferromagnetic", "kind_of_order_is_decided_in_this_method": true, "net_moment_μB_per_formula_unit": 0.0, "site_moments_μB": {"Mo": [2.23, -2.23]}, "list_of_orders": [{"order": "the ground state's order (spins opposed in all of the Mo–Mo pairs at 3.27 Å, 2/3 at 7.37 Å and 2/3 at 7.39 Å)", "energy_meV_per_magnetic_atom": -66}, {"order": "spins opposed in all of the Mo–Mo pairs at 3.27 Å, 2/3 at 7.37 Å and 1/3 at 7.39 Å", "energy_meV_per_magnetic_atom": -66}, {"order": "spins opposed in all of the Mo–Mo pairs at 3.27 Å, none at 7.37 Å and all at 7.39 Å", "energy_meV_per_magnetic_atom": -66}, {"order": "spins opposed in all of the Mo–Mo pairs at 3.27 Å, none at 7.37 Å and none at 7.39 Å", "energy_meV_per_magnetic_atom": -64}, {"order": "parallel spins", "energy_meV_per_magnetic_atom": 0}]}, "structure": {"cell": {"a": 7.373, "c": 18.609}, "sites": [["K", "2a", 0, 0, 0.25], ["K", "4f", "1/3", "2/3", 0.0567], ["Mo", "4f", "1/3", "2/3", 0.6623], ["Br", "6h", -0.0044, 0.4497, 0.25], ["Br", "12i", 0.1146, 0.3366, 0.5868]], "relaxed_in": "r²SCAN+U+rVV10 (U = 2.7 eV on Mo)", "starting_structure": "a measured one from the Crystallography Open Database"}, "ground_state": {"method": "r²SCAN+U+rVV10", "program": "dft", "energy_above_hull_meV_per_atom": 0}, "notes_on_the_results": {"notes": ["By their coarse meshes of k-points, the list's energies can be several meV off.", "In a separate calculation of its elastic constants at 0 K, a strain lowered the structure's energy, so it came out mechanically unstable. These values are for it undistorted.", "Spins are opposed in all of the Mo–Mo pairs at 3.27 Å. The spins form alternating (102) layers, 1.8 Å apart.", "This is the lowest state found from 17 collinear starts. The list's distances and energies, per Mo, are from rougher runs with fewer k-points, on one structure close to the final one. With the two compared states relaxed and with the full k-points, this state lies 43 meV per Mo below parallel spins. The list leaves out further states, from −1.7 up.", "A U works against bonds between atoms of Mo or W, and favours moments in their place. In our tests the U stretched the Mo–Mo pairs of four halides 0.6 to 0.7 Å beyond their measured lengths, which r²SCAN alone missed by 0.2 to 0.3. It stretched two other crystals' by 0.2, and left several as they were. In this crystal, atoms of Mo or W have moments, and their polyhedra share edges or faces. Not all such neighbours really bond. But if these do, their moments, their couplings and the gap may be false, and a form with shorter bonds may be more stable.", "The gap in r²SCAN+U+rVV10 may be too narrow, but a U on Mo or W can also open a gap in a crystal that is really a metal."]}}